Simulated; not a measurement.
{"material": "amorphous Si₉₃Sr₇ oxynitride with 78% N", "family": "silicate glasses and oxynitrides", "design": {"base": "Si", "second": "Sr", "second_percent": 7, "third": null, "third_percent": 0, "fourth": null, "fourth_percent": 0, "nitrogen": 78}, "nominal_atomic_percent": {"N": 45.34, "O": 12.79, "Si": 38.94, "Sr": 2.93}, "method": "One cell of this glass, which learned potentials quenched from the melt and DFT then relaxed. One cell's values scatter about the glass's. Springs kept the hot anions from pairing. So fast a quench leaves more disorder than a real glass has, and the composition may really crystallise or unmix. VASP then calculated the cells in r²SCAN+rVV10 at one k-point, without spin. A cell counts as relaxed if no force is over 0.15 eV/Å. A learned potential proposes how the ions follow a strain or a field, and directions in which it slides are pinned. That can leave one cell's modulus a fifth too high. The moduli are Voigt's averages, an upper bound. Neighbours are counted within 1.32 times the cation's usual distance to its three nearest anions, and their means are over the cations. The mean bond length averages each kind of bond's median. The formation energy is from the elements' crystals and molecules, whose runs had their own cutoff and k-meshes, with no correction. The electrons' responses are plain r²SCAN's. The spectrum is of independent electrons on a finer mesh, with the empty bands raised by HSE06's shift. Tauc's line is fitted where α is 30,000 to 200,000 per cm, and no gap is given where it ends well below the cells' lowest transitions. The index is at 633 nm, from ε∞ in a finite field, with that spectrum's dispersion.", "check_against_measurements": {"summary": "Against measurements on dense films and bulk glasses of oxides and oxynitrides, this method's mean error, and its root-mean-square error in a change, were: density 1% low and 5% (45 cases); Young's modulus 18% low and 21% (29 cases); index 1% high and 3% (34 cases); dielectric constant κ 3% low and 37% (76 cases); Tauc gap 13% low and 23% (31 cases, and 1 with no value). Over amorphous materials of all sorts, they were 1% high and 2% for 50 bond lengths, and 1% high and 13% for 53 coordination numbers. No formation energy or thermal conductivity was compared.", "properties": {"density": {"bar": "met", "least_change_taken_as_resolved": "12%"}, "Young's modulus": {"bar": "missed, with an error in a change of 21% (23% among films), against a bar of 11% and 64% for predicting no change", "least_change_taken_as_resolved": "26%"}, "refractive index": {"bar": "missed, with an error in a change of 4.1% among films, against a bar of 3.5% and 19% for predicting no change", "least_change_taken_as_resolved": "7%"}, "dielectric constant κ": {"bar": "missed, with an error in a change of 37% (45% among films), against a bar of 15% and 90% for predicting no change", "least_change_taken_as_resolved": "45%"}, "Tauc gap": {"bar": "missed, with an error in a change of 23%, against a bar of 9% and 39% for predicting no change", "least_change_taken_as_resolved": "26%"}, "mean bond length": {"bar": "missed, with an error in a change of 2.7% among films, against a bar of 2% and 22% for predicting no change", "least_change_taken_as_resolved": "4%"}, "mean coordination number": {"bar": "missed, with an error in a change of 13% (15% among films), against a bar of 10% and 69% for predicting no change", "least_change_taken_as_resolved": "17%"}}}, "atoms_in_the_cell": {"N": 46, "O": 12, "Si": 39, "Sr": 3}, "density_g_per_cm3": 2.872, "youngs_modulus_gpa": 156.943, "mean_coordination": 4.143, "mean_bond_length_angstrom": 1.821, "formation_energy_ev_per_atom": -1.373, "static_dielectric_constant": 7.385, "refractive_index": 1.883, "tauc_gap_ev": 4.266, "bulk_modulus_gpa": 99.539, "shear_modulus_gpa": 63.426, "electronic_dielectric_constant": 3.447, "hse06_gap_between_levels_at_gamma_ev": 3.489, "failures": [], "structure_from_the_learned_potential": {"cubic_cell_side_angstrom": 10.833, "positions_angstrom": {"N": [[10.589, 0.242, 2.002], [4.215, 4.342, 4.935], [5.092, 1.553, 1.448], [2.416, 4.492, 10.367], [2.532, 1.301, 1.33], [7.441, 1.163, 9.344], [6.169, 10.112, 7.572], [8.147, 5.035, 6.644], [3.057, 3.746, 2.29], [7.778, 2.693, 4.981], [2.161, 8.867, 6.658], [7.347, 5.271, 9.36], [1.51, 4.284, 4.669], [8.696, 1.001, 7.214], [0.784, 1.887, 3.633], [9.277, 4.521, 0.503], [2.801, 6.277, 6.225], [9.685, 4.09, 3.397], [9.472, 0.458, 4.722], [3.801, 4.572, 8.013], [0.876, 5.443, 1.797], [6.53, 8.197, 9.626], [9.481, 8.637, 4.552], [10.186, 1.871, 9.796], [10.825, 5.667, 6.61], [6.11, 3.215, 8.027], [8.369, 1.785, 1.167], [7.434, 7.687, 6.945], [7.255, 5.432, 4.075], [6.332, 3.311, 10.81], [7.782, 10.394, 2.812], [4.456, 1.877, 9.45], [4.762, 6.023, 10.332], [0.343, 3.07, 1.196], [1.015, 6.955, 4.259], [4.036, 10.541, 5.625], [5.188, 6.333, 3.079], [10.254, 2.945, 5.924], [8.141, 9.592, 0.595], [3.623, 8.71, 3.814], [8.763, 9.56, 8.695], [6.952, 6.06, 0.85], [5.408, 8.417, 1.429], [3.553, 2.026, 4.036], [1.193, 9.897, 4.239], [5.588, 5.923, 6.055]], "O": [[8.935, 3.481, 8.164], [7.615, 7.755, 2.699], [9.066, 7.252, 10.263], [2.872, 7.131, 1.896], [2.628, 6.93, 8.824], [0.423, 8.145, 2.267], [3.638, 2.133, 6.85], [6.987, 9.785, 5.11], [4.593, 8.012, 7.635], [3.679, 10.397, 10.543], [5.814, 1.296, 5.718], [6.873, 3.497, 2.577]], "Si": [[4.076, 5.223, 6.438], [3.713, 2.11, 2.344], [7.447, 4.283, 7.989], [5.677, 7.412, 0.028], [7.216, 6.317, 6.098], [1.932, 4.275, 1.049], [8.41, 5.806, 10.603], [3.938, 1.072, 0.134], [0.127, 3.291, 4.409], [2.761, 9.41, 5.084], [7.11, 9.094, 1.89], [4.258, 7.71, 2.709], [1.385, 6.823, 2.579], [9.761, 4.406, 6.706], [6.19, 2.243, 9.459], [0.874, 1.616, 1.907], [3.283, 5.518, 9.44], [1.285, 5.802, 5.531], [8.998, 1.838, 8.683], [8.432, 9.946, 4.346], [8.928, 1.772, 5.698], [7.715, 10.736, 8.14], [0.087, 0.337, 3.865], [8.208, 8.701, 9.978], [6.211, 8.358, 7.884], [9.649, 2.735, 0.243], [4.208, 1.408, 5.453], [6.714, 2.411, 1.385], [5.475, 5.365, 4.441], [10.324, 4.491, 1.881], [6.836, 6.355, 2.603], [2.984, 7.569, 7.318], [2.955, 3.69, 4.019], [7.974, 3.788, 3.828], [5.805, 10.506, 5.914], [0.163, 8.445, 3.948], [6.113, 4.963, 10.543], [8.838, 0.136, 1.54], [4.373, 2.983, 8.059]], "Sr": [[10.014, 8.165, 7.069], [3.555, 10.467, 8.172], [2.218, 9.609, 1.531]]}}, "structure_relaxed_by_dft": {"cubic_cell_side_angstrom": 10.826, "positions_angstrom": {"N": [[10.578, 0.242, 2.01], [4.215, 4.354, 4.92], [5.101, 1.529, 1.443], [2.406, 4.485, 10.344], [2.536, 1.286, 1.33], [7.452, 1.174, 9.335], [6.156, 10.123, 7.589], [8.167, 5.066, 6.645], [3.056, 3.727, 2.276], [7.755, 2.701, 5.002], [2.146, 8.86, 6.639], [7.347, 5.268, 9.351], [1.517, 4.285, 4.662], [8.711, 1.001, 7.21], [0.787, 1.886, 3.641], [9.278, 4.516, 0.497], [2.808, 6.285, 6.215], [9.68, 4.073, 3.397], [9.461, 0.45, 4.722], [3.796, 4.574, 8.006], [0.879, 5.431, 1.803], [6.524, 8.19, 9.63], [9.463, 8.617, 4.557], [10.204, 1.878, 9.778], [0.018, 5.653, 6.625], [6.108, 3.222, 8.024], [8.375, 1.774, 1.151], [7.417, 7.709, 6.964], [7.254, 5.418, 4.061], [6.341, 3.304, 10.802], [7.768, 10.385, 2.82], [4.451, 1.88, 9.448], [4.75, 6.014, 10.327], [0.346, 3.06, 1.196], [1.008, 6.944, 4.26], [4.027, 10.531, 5.627], [5.189, 6.34, 3.088], [10.254, 2.943, 5.923], [8.136, 9.589, 0.594], [3.612, 8.715, 3.797], [8.765, 9.552, 8.691], [6.941, 6.051, 0.844], [5.407, 8.421, 1.434], [3.569, 2.028, 4.03], [1.188, 9.885, 4.226], [5.601, 5.91, 6.06]], "O": [[8.939, 3.489, 8.153], [7.626, 7.741, 2.678], [9.061, 7.25, 10.271], [2.866, 7.125, 1.889], [2.616, 6.937, 8.82], [0.402, 8.127, 2.268], [3.65, 2.136, 6.835], [6.972, 9.767, 5.121], [4.583, 8.024, 7.628], [3.656, 10.373, 10.503], [5.824, 1.288, 5.707], [6.88, 3.473, 2.577]], "Si": [[4.079, 5.227, 6.43], [3.719, 2.096, 2.338], [7.439, 4.298, 7.97], [5.667, 7.403, 0.034], [7.216, 6.339, 6.124], [1.94, 4.28, 1.04], [8.404, 5.799, 10.596], [3.944, 1.051, 0.128], [0.134, 3.294, 4.41], [2.751, 9.401, 5.067], [7.1, 9.089, 1.89], [4.255, 7.713, 2.7], [1.378, 6.811, 2.581], [9.764, 4.402, 6.712], [6.193, 2.242, 9.451], [0.88, 1.613, 1.918], [3.272, 5.52, 9.425], [1.295, 5.8, 5.533], [9.006, 1.85, 8.667], [8.418, 9.931, 4.353], [8.921, 1.778, 5.689], [7.713, 10.734, 8.137], [0.082, 0.333, 3.867], [8.2, 8.696, 9.975], [6.19, 8.375, 7.906], [9.649, 2.727, 0.243], [4.22, 1.403, 5.442], [6.72, 2.397, 1.38], [5.488, 5.362, 4.443], [10.316, 4.482, 1.881], [6.834, 6.345, 2.601], [2.98, 7.575, 7.314], [2.961, 3.69, 4.01], [7.968, 3.778, 3.836], [5.793, 10.49, 5.934], [0.155, 8.428, 3.951], [6.101, 4.95, 10.526], [8.829, 0.127, 1.539], [4.373, 2.988, 8.059]], "Sr": [[10.003, 8.142, 7.078], [3.429, 10.535, 8.137], [2.173, 9.584, 1.475]]}}, "run_times": ["melt and quench on the learned potential PET-MAD-S 1.6 (with VASP's single points, to correct its pressure), 6 runs (98 to 101 atoms): 2,548 to 4,538 s each on 4 vCPUs (Intel Xeon).", "r²SCAN+rVV10 relaxation in VASP, 6 runs (98 to 101 atoms): 161 to 359 s each on 16 vCPUs (AMD EPYC, Intel Xeon).", "r²SCAN response to a field in VASP, 4 runs (98 to 100 atoms): 556 to 1,049 s each on 16 vCPUs (AMD EPYC, Intel Xeon).", "r²SCAN+rVV10 force constants in VASP, 4 runs (98 to 100 atoms): 332 to 570 s each on 16 vCPUs (AMD EPYC, Intel Xeon).", "r²SCAN+rVV10 elastic constants in VASP, 6 runs (98 to 101 atoms): 431 to 634 s each on 16 vCPUs (AMD EPYC, Intel Xeon).", "HSE06 levels in VASP, 4 runs (98 to 100 atoms): 94 to 186 s each on 16 vCPUs (AMD EPYC, Intel Xeon).", "r²SCAN optical spectrum in VASP, 4 runs (98 to 100 atoms): 262 to 375 s each on 16 vCPUs (AMD EPYC, Intel Xeon)."]}